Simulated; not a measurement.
{"formula": "MgHg4Te5", "space_group": "I-4m2", "property": "Bader charges", "method": {"name": "r²SCAN+rVV10, with Bader's analysis of the density", "program": "our DFT code", "known_error": "In our tests on over 100 crystals, our DFT code's and VASP's mean charges of an element differed by 0.01 e in the median, and by about 0.3 e at most, in perchlorates, where our DFT code's match a calculation with all the electrons."}, "notes": ["Sites are numbered by element in the order of the structure's list, and are given only where an element's atoms differ by 0.05 e or more.", "A Bader charge is not an oxidation state: in a salt it's usually smaller, and in an alloy it also counts how the atoms share the space.", "Our own script averages the atoms' charges, and gives any maximum of the density on a bond between two like atoms of a non-metal or metalloid to those atoms.", "The values leave out spin–orbit coupling.", "The remaining notes are on the crystal's structure and ground state.", "With spin–orbit coupling a gap in r²SCAN+rVV10 is usually too narrow, so it needn't be nearer the real one than the gap without."], "caution": "The crystal's structure or ground state is in some doubt; see the notes after the results.", "structure": {"cell": {"a": 4.612, "c": 32.401}, "sites": [["Mg", "2a", 0, 0, 0], ["Hg", "4e", 0, 0, 0.1996], ["Hg", "4e", 0, 0, 0.401], ["Te", "2c", 0, 0.5, 0.25], ["Te", "4f", 0, 0.5, 0.0481], ["Te", "4f", 0, 0.5, 0.6493]], "relaxed_in": "r²SCAN+rVV10", "starting_structure": "a calculated one from the Materials Project"}, "values": {"mean_charges_e": {"Mg": 1.6, "Hg": 0.17, "Te": -0.46}, "charges_of_unlike_sites_e": {"Te1": -0.17, "Te2": -0.9, "Te3": -0.17}, "mean_basin_volumes_Å3": {"Mg": 7.7, "Hg": 29.9, "Te": 43.4}}, "ground_state": {"method": "r²SCAN+rVV10", "program": "our DFT code", "energy_above_hull_meV_per_atom": 7, "magnetic_order": "none"}, "notes_on_the_results": {"notes": ["The remaining notes are on the crystal's structure and ground state.", "In r²SCAN+rVV10, a gap as narrow as this crystal's is often half the real one, or less."]}, "run_times": {"this_property": ["Our DFT code, r²SCAN+rVV10 single point with Bader charges (10 atoms, 128 k-points): 36 s on 4 vCPUs (AMD EPYC)."]}}